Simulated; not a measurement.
{"formula": "VS", "space_group": "P6_3/mmc", "property": "Bader charges", "method": {"name": "r²SCAN, with Bader's analysis of the density", "program": "our DFT code", "known_error": "In our tests on over 100 crystals, our DFT code's and VASP's mean charges of an element differed by 0.01 e in the median, and by about 0.3 e at most, in perchlorates, where our DFT code's match a calculation with all the electrons."}, "notes": ["A Bader charge is not an oxidation state: in a salt it's usually smaller, and in an alloy it also counts how the atoms share the space.", "Our own script averages the atoms' charges, and gives any maximum of the density on a bond between two like atoms of a non-metal or metalloid to those atoms.", "The remaining notes are on the crystal's structure and ground state.", "A non-collinear magnetic order, of which none was calculated, may be lower.", "r²SCAN can choose the wrong magnetic order, or give one to a crystal that really has none."], "caution": "The crystal's structure or ground state is in some doubt; see the notes after the results.", "structure": {"cell": {"a": 3.518, "c": 5.848}, "sites": [["V", "2a", 0, 0, 0], ["S", "2c", "1/3", "2/3", 0.25]], "relaxed_in": "r²SCAN", "starting_structure": "a calculated one from the Materials Project"}, "values": {"mean_charges_e": {"V": 1.3, "S": -1.3}, "mean_basin_volumes_Å3": {"V": 10.5, "S": 20.8}}, "ground_state": {"method": "r²SCAN", "program": "our DFT code", "energy_above_hull_meV_per_atom": 0, "magnetic_order": "antiferromagnetic"}, "notes_on_the_results": {"notes": ["The remaining notes are on the crystal's structure and ground state.", "In its magnetic order, a distortion strains the crystal by up to 1.0% and shifts atoms by up to 0.09 Å, which is averaged out in the structure that is given.", "Without a U, the gap in r²SCAN of a compound with moments on an open d shell can be several times too narrow."]}, "run_times": {"this_property": ["Our DFT code, r²SCAN single point with Bader charges (16 atoms, 216 k-points, spin-polarised): 17 s on 16 vCPUs (AMD EPYC)."]}}